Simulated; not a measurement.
{"formula": "Sr5Ag2O8", "space_group": "I4/mmm", "property": "relaxed structure and formation energy", "method": {"name": "r²SCAN", "program": "dft", "known_error": "On oxides and halides in our tests, it missed measured formation enthalpies by 0.07 eV per atom and volumes by 1% on average. Its competing phases and elements may have used any of our builds. Put on one zero, their energies agreed within 0.13 meV per atom in nine of ten, but about one magnetic run in fifty ended in another state."}, "notes": ["A learned potential took the relaxation's first steps, and DFT finished it. No distortion of lower symmetry was looked for, except any that an order of spins or orbitals brings, so the crystal may be unstable against one.", "The hull is built from a list of measured and predicted phases of these elements, in the same method. Most of those were relaxed by a learned potential and then loosely by DFT, which in a few left the potential's cell as it was.", "In our tests the cohesive energies of 22 transition metals missed by 0.4 eV per atom on average, and a compound carries its elements' errors in proportion.", "A label such as Sr1 counts that element's sites, in the structure's order.", "The formation energy is relative to fcc Ag, fcc Sr (ferromagnetic in r²SCAN, unlike the real metal; the moments lower that metal by about 8 meV per Sr atom) and O₂ molecules.", "Our list of phases has no other structure of this formula, so none was compared.", "In our tests on oxides and fluorides of Cu or Ag that is beyond divalent, the gap in r²SCAN was typically 45 to 65% narrower than HSE06's, which may itself be too wide."], "structure": {"cell": {"a": 8.317, "c": 6.498}, "sites": [["Ag", "4d", 0, 0.5, 0.25], ["Sr", "2a", 0, 0, 0], ["Sr", "8h", 0.2772, 0.2772, 0], ["O", "16n", 0, 0.2573, 0.238]], "relaxed_in": "r²SCAN", "before_relaxation": {"source": "a calculated one, made by putting other elements into a structure from the Materials Project or the Crystallography Open Database and relaxing it with the learned potential PET-OMat", "space_group": "I4/mmm", "cell": {"a": 8.396, "c": 6.595}, "sites": [["Ag", "4d", 0, 0.5, 0.25], ["Sr", "2a", 0, 0, 0], ["Sr", "8h", 0.2784, 0.2784, 0], ["O", "16n", 0, 0.2567, 0.2393]]}}, "values": {"formation_energy_eV_per_atom": -2.12, "energy_above_hull_meV_per_atom": 0, "cohesive_energy_eV_per_atom": 4.62, "band_gap_eV": 1.17, "gap_is_direct": false, "least_direct_gap_eV": 1.19, "density_g_per_cm3": 5.78, "volume_Å3_per_atom": 14.98, "magnetic_order": "none", "dimensions_of_bonding": 3, "is_polar": false, "nearest_neighbours_Å": {"Ag–O": 2.02, "Sr–O": 2.53}, "neighbours": {"Ag": "4 O at 2.02 Å [AgO₄ square]", "Sr1": "8 O at 2.64 Å [SrO₈ cube]", "Sr2": "8 O (4 at 2.53 and 4 at 2.78 Å) [SrO₈ cube]", "O": "1 Ag at 2.02 Å and 5 Sr (2 at 2.53, 1 at 2.64 and 2 at 2.78 Å)"}, "shortest_distances_of_other_pairs_Å": {"Ag–Ag": 3.25, "Sr–Sr": 3.26, "Ag–Sr": 3.37}, "lowest_mixture_of_other_formulas": [{"formula": "Sr2AgO3", "space_group": "Immm", "share_of_atoms": 0.8, "formation_energy_eV_per_atom": -2.111, "structure_is_by_analogy": true}, {"formula": "SrO2", "space_group": "C2/c", "share_of_atoms": 0.2, "formation_energy_eV_per_atom": -2.097, "structure_is_from": "OQMD"}], "energy_above_that_mixture_meV_per_atom": -12}, "notes_on_the_results": {"notes": ["Through its 4 O, Ag shares edges with 8 Sr, and corners with 4 Sr. Through its 8 O, Sr1 shares faces with 4 Sr, edges with 8 Sr, and corners with 8 Ag. Through its 8 O, Sr2 shares faces with 3 Sr, edges with 4 Ag and 6 Sr, and corners with 8 Sr.", "The SrO₂ in the mixture lies 9 meV per atom below a measured form, which is in space group I4/mmm (COD 1010114).", "The relaxed crystal is itself among the listed phases, one built by analogy with a form of Sr₅Au₂O₈.", "No lower state came from starting with parallel or opposed spins.", "The band gap is indirect, from a point near k = (1, 0, 0.17) to the zone-boundary point k = (1, 0, 0). At their nearest, the two edges' k-points lie 0.16 Å⁻¹ apart. The least direct gap lies at a point near k = (1, 0, 0.08). Here k is in the reciprocal axes of the conventional cell."]}, "run_times": {"relaxation_and_ground_state": ["r²SCAN single point, 4 runs (15 atoms): from 7 s (3×3×3 k-mesh, light settings) to 15 s (192 k-points) on 4 vCPUs (AMD EPYC), summing to 46 s.", "r²SCAN relaxation (15 atoms, 45 k-points, 4 steps): 11 s on 4 vCPUs (AMD EPYC).", "r²SCAN single point with band energies, 3 runs (15 atoms, 45 k-points): from 10 s (bands at 15 k-points) to 14 s (bands at 36 k-points) on 4 vCPUs (AMD EPYC), summing to 37 s.", "Together these used 6.3 vCPU-minutes."]}}